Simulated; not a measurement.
{"formula": "Mg4TeSe3", "space_group": "R3m", "property": "surface energy and band edges", "of": {"face": "(1 1 -2 0)", "termination": "Mg4TeSe3, with Mg4TeSe3 at 2.14 Å beneath it as cut"}, "method": {"name": "r²SCAN+rVV10 on a slab, with HSE06 for the band edges that are marked so", "program": "dft", "known_error": "In our tests on ten faces, ionisation energies were on average 0.4 eV off in HSE06 and 0.8 in r²SCAN, and up to 1.1 and 1.7 too low (MgO), and seven faces' affinities 0.3 and 0.4 eV off on average, and up to 0.9 and 1.2; the surface energy is untested."}, "notes": ["The cut breaks 5.8 Mg–Se (2.60 Å) and 1.9 Mg–Te (2.72 Å) bonds per nm², for the two new faces together.", "The slab is bare and stoichiometric. A learned potential (PET-OMat) chose its cut and starting positions, from which r²SCAN+rVV10 relaxed it, with its middle held. A reconstruction may have been missed.", "The remaining notes are on the crystal's structure and ground state.", "The gap in r²SCAN+rVV10 is typically 20 to 30% too narrow, by our tests.", "With spin–orbit coupling a gap in r²SCAN+rVV10 is usually too narrow, so it needn't be nearer the real one than the gap without."], "structure": {"cell": {"a": 4.278, "c": 42.023}, "sites": [["Mg", "3a", 0, 0, 0], ["Mg", "3a", 0, 0, 0.2403], ["Mg", "3a", 0, 0, 0.4936], ["Mg", "3a", 0, 0, 0.7467], ["Te", "3a", 0, 0, 0.3065], ["Se", "3a", 0, 0, 0.0611], ["Se", "3a", 0, 0, 0.5547], ["Se", "3a", 0, 0, 0.8078]], "relaxed_in": "r²SCAN+rVV10", "starting_structure": "a calculated one, made by putting other elements into a structure from the Materials Project or the Crystallography Open Database and relaxing it with the learned potential PET-OMat", "slab": {"atoms": 64, "thickness_A": 17.1, "surface_cell": {"a": 7.41, "b": 14.22, "gamma": 80.0}}}, "values": {"surface_energy_J_per_m2": 0.54, "ionisation_energy_eV": 5.61, "electron_affinity_eV": 3.44, "ionisation_energy_hse06_eV": 5.85, "electron_affinity_hse06_eV": 3.39, "gap_at_face_eV": 2.17, "tensile_surface_stress_averaged_over_directions_N_per_m": 0.2, "outer_atoms_move_out_from_slab_middle_A": {"Te": 0.57, "Mg": {"least": -0.56, "greatest": -0.15}, "Se": 0.0}}, "ground_state": {"method": "r²SCAN+rVV10", "program": "dft", "energy_above_hull_meV_per_atom": 37, "magnetic_order": "none"}, "notes_on_the_results": {"notes": ["The values leave out spin–orbit coupling, which takes the crystal's gap from 2.17 to 1.90 eV, and can move both band edges."]}, "run_times": {"this_property": ["The learned potential PET-OMat, first guess at the structure, which DFT may not use (8 atoms): 7 s on 4 vCPUs (Intel Xeon).", "The learned potential PET-OMat, screening and relaxations of candidate slabs, 4 runs (at most 128 atoms): from 63 s (1 face) to 3.4 min (13 faces) on 16 vCPUs, summing to 6.9 min.", "r²SCAN+rVV10 relaxation in a fixed cell, 4 runs (cell with vacuum, 4 steps): from 26 s (40 atoms, 4 k-points) to 82 s (64 atoms, 6 k-points) on 16 vCPUs, summing to 3.7 min.", "r²SCAN+rVV10 single point, 9 runs: from 8 s (8 atoms, 60 k-points) to 4.5 min (40 atoms, 5 k-points, cell with vacuum) on 4 vCPUs, summing to 8.4 min.", "r²SCAN+rVV10 single point, 16 runs: from 19 s (40 atoms, 3 k-points, cell with vacuum) to 9.6 min (128 atoms, 16 k-points, cell with vacuum) on 16 vCPUs, summing to 36 min.", "r²SCAN+rVV10 single point with band energies, 2 runs (64 atoms, cell with vacuum): 2.4 min (5 k-points, bands at 15 k-points) and 2.4 min (6 k-points, bands at 17 k-points) on 16 vCPUs (AMD EPYC).", "r²SCAN+rVV10 single point with band energies (8 atoms, 49 k-points, bands at 1 k-point): 10 s on 4 vCPUs (AMD EPYC).", "HSE06 single point with band energies (8 atoms, 49 k-points, bands at 1 k-point): 29 s on 16 vCPUs (Intel Xeon).", "HSE06 single point, 2 runs (40 atoms, cell with vacuum): 5.4 min (2 k-points) and 8.0 min (3 k-points) on 16 vCPUs.", "Together these used 18 vCPU-hours.", "These runs were for 6 cuts of its faces together."]}}